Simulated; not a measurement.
{"formula": "Nb2AlC", "space_group": "P6_3/mmc", "property": "the optical frequencies, with the atoms that move in each", "method": {"name": "lattice dynamics at Γ, starting from the crystal as relaxed in HSE06+D3", "program": "our DFT code", "run_in": "HSE06+D3", "as_run": ["Our DFT code calculated the vibrations at Γ from displacements in HSE06+D3, for the relaxed crystal. No second code here has checked a metal's vibrations in a hybrid."], "in_general": "The harmonic frequencies at the zone centre of the primitive cell are calculated in the ground state's own method and magnetic order, for a metal or an insulator. They leave out the longitudinal shift, anharmonicity and the rest of the zone, so they can't show that a crystal is stable. Against 15 or more crystals' measurements, r²SCAN's and HSE06's highest frequency was typically 2 or 3% off, more if soft. Our DFT code gives the force constants, or VASP the forces on displaced atoms, from which our own scripts take them. The scripts impose the crystal's symmetry and the acoustic sum rule, and find the modes."}, "notes": ["Our DFT code calculated the vibrations at Γ from displacements in HSE06+D3, for the relaxed crystal. No second code here has checked a metal's vibrations in a hybrid."], "values": {"lowest_optical_vibration_at_Γ_in_cm⁻¹": 93, "highest_vibration_at_Γ_without_the_longitudinal_shift_in_cm⁻¹": 686}, "structure": {"cell": {"a": 3.058, "c": 13.664}, "sites": [["Nb", "4f", "1/3", "2/3", 0.59], ["Al", "2c", "1/3", "2/3", 0.25], ["C", "2a", 0, 0, 0]], "relaxed_in": "HSE06+D3", "starting_structure": "a calculated one from the Materials Project"}, "notes_on_the_results": {"notes": ["Optical vibrations at Γ in cm⁻¹, each with the element that has the largest share of its kinetic energy: 93 (×2, 94% Nb), 135 (94% Nb), 156 (×2, 54% Nb), 194 (×2, 100% Nb), 203 (×2, 88% Al), 215 (×2, 54% Al), 227 (84% Nb), 273 (100% Nb), 364 (84% Al), 385 (88% Al), 670 (94% C), 672 (94% C), 685 (×2, 94% C), 686 (×2, 94% C).", "Each element's frequency in cm⁻¹, if one of its atoms moved in every primitive cell, all in step, with the other atoms held, as a root mean square over sites and directions: Nb 204, Al 257 and C 662. That leaves out the forces between an atom and its own copies, the nearest 3.1 Å away, so an atom that moved alone could be far faster. The root mean square of all the frequencies at Γ, with the three acoustic ones as zero, is 383 cm⁻¹."]}, "run_times": {"this_calculation": ["Our DFT code, HSE06+D3 finite-difference Γ-point phonons with their ground state (8 atoms, 1,024 k-points): 14 min on 32 vCPUs (Intel Xeon).", "Our DFT code, r²SCAN+rVV10 single point with band energies (8 atoms, 507 k-points, bands at 164 k-points): 7 s on 16 vCPUs (Intel Xeon).", "Together these used 7.8 vCPU-hours."]}}